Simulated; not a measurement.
{"formula": "ThO2", "space_group": "Pnma", "property": "elastic stiffness", "method": {"name": "r²SCAN, from the stresses under strains of about 1% with the atoms relaxed, at 0 K", "program": "dft", "known_error": "In our tests of r²SCAN on semiconductors and insulators without moments, the bulk modulus was typically 6% from the measured one (167 crystals), and the shear modulus 4%, mostly too high (57)."}, "notes": ["The constants are the independent ones, in Voigt's notation, with x along a and y in the plane of a and b.", "The first three moduli are a polycrystal's, as Hill's means of Reuss's and Voigt's bounds, and they give the sound speeds and the Debye temperature. The hydrostatic bulk modulus is a single crystal's, in the limit of zero pressure. The minimum conductivity is Cahill's estimate of what vibrations alone would carry in the same solid fully disordered, at high temperature, and isn't the crystal's.", "An elastically stable crystal can still have unstable vibrations.", "The values leave out spin–orbit coupling.", "The remaining notes are on the crystal's structure and ground state.", "A real form can lie above another if it is made at high pressure or temperature. DFT can also misrank two forms, as r²SCAN puts rutile above anatase, and hcp Co above bcc.", "The gap in r²SCAN is typically 20 to 30% too narrow, by our tests."], "values": {"bulk_modulus_GPa": 170, "shear_modulus_GPa": 70.8, "young_modulus_GPa": 186, "poisson_ratio": 0.32, "elastically_stable": true, "elastic_constants_GPa": {"C11": 321, "C12": 99.1, "C13": 124, "C22": 268, "C23": 115, "C33": 268, "C44": 42.5, "C55": 64.5, "C66": 89.4}, "density_g_per_cm3": 10.6, "hydrostatic_bulk_modulus_GPa": 169, "bulk_modulus_bounds_GPa": [169, 170], "shear_modulus_bounds_GPa": [67.7, 73.9], "universal_anisotropy_index": 0.47, "bulk_over_shear_modulus": 2.4, "young_moduli_along_x_y_z_GPa": [254, 210, 196], "linear_compressibilities_along_x_y_z_per_TPa": [1.64, 2.27, 2.0], "longitudinal_sound_speed_km_per_s": 4.98, "transverse_sound_speed_km_per_s": 2.58, "mean_sound_speed_km_per_s": 2.89, "debye_temperature_K": 359, "minimum_lattice_thermal_conductivity_W_per_m_K": 0.98}, "measured": ["Measured on ThO2 (Fm-3m): Debye temperature 427 K (single crystal, 77 K, from elastic constants).", "Measured on ThO2 (Fm-3m): Debye temperature 560 K.", "Measured on ThO2 (Fm-3m): Poisson's ratio 0.284 (single crystal, 298 K, Voigt-Reuss-Hill average of ultrasonic single-crystal constants).", "Measured on ThO2 (fluorite, Fm-3m): Poisson's ratio 0.28 (298 K).", "Measured on ThO2 (Fm-3m): Poisson's ratio 0.275 (ceramic, density 9.722 g/cm3).", "Measured on ThO2 (Fm-3m): Young's modulus 235 GPa (ceramic).", "Measured on ThO2 (fluorite, Fm-3m): Young's modulus 241 GPa (listed only as modulus).", "Measured on ThO2 (Fm-3m): Young's modulus 261 GPa (polycrystal, 298 K, resonance).", "Measured on ThO2 (Fm-3m): bulk modulus 195.3 GPa.", "Measured on ThO2 (Fm-3m): bulk modulus 193 GPa (single crystal, 298 K, from ultrasonic single-crystal constants).", "Measured on ThO2 (Fm-3m): density 9.9 g/cm³.", "Measured on ThO2 (face-centered cubic, Fm-3m): density 10 g/cm³ (298 K, x-ray).", "Measured on ThO2 (Fm-3m): longitudinal speed of sound 6.02 km/s (298 K).", "Measured on ThO2 (fluorite, Fm-3m): longitudinal speed of sound 5.68 km/s (polycrystal).", "Measured on ThO2 (thorianite, fluorite type, Fm-3m): shear modulus 94.2 GPa.", "Measured on ThO2 (fluorite, Fm-3m): shear modulus 96.9 GPa (298 K, extrapolated to zero porosity).", "Measured on ThO2 (fluorite, Fm-3m): shear modulus 100 GPa.", "Measured on ThO2 (fluorite, Fm-3m): transverse speed of sound 3.12 km/s (polycrystal)."], "structure": {"cell": {"a": 6.155, "b": 3.765, "c": 7.109}, "sites": [["Th", "4c", 0.2486, 0.25, 0.1], ["O", "4c", 0.0177, 0.25, 0.8418], ["O", "4c", 0.1381, 0.25, 0.4246]], "relaxed_in": "r²SCAN", "starting_structure": "a calculated one from the Materials Project"}, "ground_state": {"method": "r²SCAN", "program": "dft", "energy_above_hull_meV_per_atom": 134, "magnetic_order": "none"}, "notes_on_the_results": {"notes": ["The remaining notes are on the crystal's structure and ground state.", "The crystal lies 134 meV per atom above another structure of this formula, a measured one (COD 1541590) in space group Fm-3m."]}, "run_times": {"this_property": ["r²SCAN relaxation in a fixed cell for the elastic constants, 6 runs (12 atoms, 108 k-points, 4 steps): 7 to 11 s each on 16 vCPUs, summing to 55 s.", "r²SCAN relaxation in a fixed cell for the elastic constants (12 atoms, 108 k-points, 3 steps): 19 s on 4 vCPUs (Intel Xeon).", "Together these used 16 vCPU-minutes."]}}